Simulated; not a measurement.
{"formula": "Ba3Sb2O6", "space_group": "P-1", "property": "large polarons", "method": {"name": "r²SCAN, by Fröhlich's model and Feynman's solution of it, from the band masses, the Born charges and the vibrations at Γ", "program": "dft", "known_error": "In our tests on six simple semiconductors and halides, the electrons' coupling lay within 20% of the value that follows from measurements in five (listed by Devreese, arXiv:cond-mat/0004497) and was half of it in CuCl (whose measured phonon we took from memory), and holes, edges of d or f bands and compounds of Pb, Bi or Po weren't tested."}, "notes": ["Spin–orbit coupling is left out. Where an edge is made of the levels of Sb, other than s levels, it can change that carrier's mass severalfold, and the other values change with the mass.", "Masses are in electron masses, at the polar phonons' energy from each band edge, and α is the Fröhlich coupling. The model leaves out short-range forces, which can trap a carrier whatever its α.", "Here k is in the reciprocal vectors of the cell that is given.", "The remaining notes are on the crystal's structure and ground state.", "The gap in r²SCAN is typically 20 to 30% too narrow, by our tests."], "values": {"electron_frohlich_coupling": null, "electron_polaron_binding_meV": null, "electron_polaron_mass_m_e": null, "hole_frohlich_coupling": null, "hole_polaron_binding_meV": null, "hole_polaron_mass_m_e": null, "mean_longitudinal_polar_phonon_meV": 33}, "structure": {"cell": {"a": 6.166, "b": 9.799, "c": 12.159, "alpha": 105.02, "beta": 90.39, "gamma": 107.98}, "sites": [["Ba", "1a", 0, 0, 0], ["Ba", "2i", 0.1498, 0.2753, 0.7886], ["Ba", "2i", 0.2201, 0.3971, 0.2041], ["Ba", "2i", 0.3893, 0.7895, 0.4392], ["Ba", "2i", 0.4866, 0.966, 0.7996], ["Sb", "2i", 0.0453, 0.0986, 0.3777], ["Sb", "2i", 0.2387, 0.4956, 0.583], ["Sb", "2i", 0.3167, 0.6644, 0.9936], ["O", "2i", 0.0102, 0.5654, 0.3223], ["O", "2i", 0.0276, 0.1108, 0.22], ["O", "2i", 0.0664, 0.7487, 0.012], ["O", "2i", 0.2056, 0.9514, 0.3455], ["O", "2i", 0.2663, 0.0384, 0.6386], ["O", "2i", 0.3776, 0.7082, 0.6556], ["O", "2i", 0.3907, 0.68, 0.1516], ["O", "2i", 0.4353, 0.4184, 0.6584], ["O", "2i", 0.4365, 0.1616, 0.0205]], "relaxed_in": "r²SCAN", "starting_structure": "a measured one from the Crystallography Open Database"}, "ground_state": {"method": "r²SCAN", "program": "dft", "energy_above_hull_meV_per_atom": 0, "magnetic_order": "none"}, "notes_on_the_results": {"notes": ["ε∞ is 3.83 and ε₀ is 17.0, and 1/ε∞ − 1/ε₀, as a mean over directions, is 0.201. The longitudinal polar modes that screen most lie between 10 and 84 meV. One mean stands for them only roughly.", "Electrons, at a point near k = (0.29, 0.27, 0.03): the conductivity mass is 1.7, and α uses ⟨√m⟩² = 2.0. Summed over the polar modes, α is 6.15, and with a mean phonon of 33 meV the length √(ħ/2mω) is 7.6 Å. The polaron is bound by 229 meV, and its mass is 28. With the band's anisotropy, the coupling is taken to add to the polaron's mass as α = 7.16 would in a round band. By direction and band, the masses run from about 0.97 to 5.5 or more, so one mass stands for them only roughly. The polaron's binding and mass are unsure, since so strongly coupled a carrier may well trap itself and hop, which a large polaron's model doesn't describe. None of these numbers for the electrons counts as a value, since in r²SCAN another valley at Γ, or a flat stretch of the band, lies within 0.05 eV of their edge, and the model leaves that out.", "Holes, at the zone-boundary point k = (0, 0, 0.5): the conductivity mass is 3.9, and α uses ⟨√m⟩² = 4.3. Summed over the polar modes, α is 9.11, and with a mean phonon of 33 meV the length √(ħ/2mω) is 5.2 Å. The polaron is bound by 386 meV, and its mass is 400. The polaron's binding and mass are unsure, since so strongly coupled a carrier may well trap itself and hop, which a large polaron's model doesn't describe. None of these numbers for the holes counts as a value, since in r²SCAN another valley at the zone-boundary point k = (0.5, −0.5, 0.5), or a flat stretch of the band, lies within 0.05 eV of their edge, and the model leaves that out."]}, "run_times": {"this_property": ["r²SCAN DFPT Γ-point phonons, permittivity and Born charges with their ground state (33 atoms, 18 k-points, further k-points of its own for the field's response): 3.0 min on 16 vCPUs (AMD EPYC).", "r²SCAN DFPT Γ-point phonons with their ground state (33 atoms, 72 k-points): 12 min on 16 vCPUs (AMD EPYC).", "r²SCAN single point with band energies, 8 runs (33 atoms, 18 k-points): from 12 s (bands at 1 k-point) to 2.5 min (bands at 189 k-points) on 16 vCPUs, summing to 6.3 min.", "Together these used 5.8 vCPU-hours."]}}